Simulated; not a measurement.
{"formula": "CsTl2BrF2", "space_group": "P2_1/m", "property": "effective masses", "method": {"name": "r²SCAN+rVV10 without spin–orbit coupling or phonons, as the bare bands' conductivity masses, averaged over each edge's carriers at 300 K", "program": "The DFT code and BoltzTraP2 26.3.1"}, "notes": ["A carrier's mass is the harmonic mean over directions.", "The distance to the next band is the least at one k-point, among the states within 0.1 eV of the edge.", "Spin–orbit coupling on its heavy atoms can change the masses markedly.", "Coordinates of k are in the reciprocal axes of the conventional cell.", "The remaining notes are on the crystal's structure and ground state.", "Without spin–orbit coupling, the gap in r²SCAN+rVV10 of a halide of Tl or Pb is typically about 10% too narrow.", "With spin–orbit coupling a gap in r²SCAN+rVV10 is usually too narrow, so it needn't be nearer the real one than the gap without."], "caution": "Some of these results are doubtful; see the notes after them.", "structure": {"cell": {"a": 7.344, "b": 6.288, "c": 7.794, "beta": 105.05}, "sites": [["Cs", "2e", 0.1882, 0.25, 0.4553], ["Tl", "2e", 0.088, 0.25, 0.9578], ["Tl", "2e", 0.5994, 0.25, 0.1448], ["Br", "2e", 0.6657, 0.25, 0.7492], ["F", "4f", 0.1451, 0.5085, 0.7517]], "relaxed_in": "r²SCAN+rVV10", "starting_structure": "a calculated one from the Alexandria database"}, "values": {"electron_mass_mₑ": 0.85, "electron_masses_by_direction_mₑ": {"along b": 0.56, "at 19° from c": 0.74, "at 19° from the normal to the bc plane": 2.5}, "electron_density_of_states_mass_mₑ": 1.6, "effective_density_of_conduction_states_at_300_K_per_cm3": 5.1e+19, "conduction_bottom_at": "near k = (0, 0.22, 0.5)", "distance_to_the_next_conduction_band_eV": 0.25, "hole_mass_mₑ": 3.0, "hole_masses_by_direction_mₑ": {"along b": 2.2, "at 8° from the normal to the bc plane": 2.8, "at 8° from c": 5.9}, "hole_density_of_states_mass_mₑ": 2.8, "effective_density_of_valence_states_at_300_K_per_cm3": 1.2e+20, "valence_top_at": "zone-boundary point k = (0.5, 0, −0.5)", "distance_to_the_next_valence_band_eV": 0.13}, "ground_state": {"method": "r²SCAN+rVV10", "program": "dft", "energy_above_hull_meV_per_atom": 35, "magnetic_order": "none"}, "notes_on_the_results": {"on_the_method": {"known_error": "We have no test on bands as narrow as its holes', whose masses depend strongly on the functional, and whose real carriers often hop as small polarons."}}, "run_times": {"this_property": ["r²SCAN+rVV10 single point with band energies, 5 runs (12 atoms, 24 k-points): from 5 s (bands at 53 k-points) to 33 s (bands at 284 k-points) on 16 vCPUs, summing to 2.0 min.", "r²SCAN+rVV10 single point with band energies (12 atoms, 24 k-points, bands at 1 k-point): 17 s on 4 vCPUs (Intel Xeon).", "BoltzTraP2, band interpolation and Boltzmann transport (12 atoms, 7 bands, 555 irreducible k-points): 7 s on 4 vCPUs (AMD EPYC).", "Together these used 34 vCPU-minutes."]}}